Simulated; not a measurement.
{"film": "densified amorphous SiO₂", "guest": "Ag", "method": "Plane-wave PAW DFT in our DFT code, at Γ, in fixed periodic cells with one added atom of the guest. Many starts were proposed by a learned potential, and r²SCAN found every structure here, with a cutoff of 330 eV, coarse grids and a held total spin. Energies are single points at those structures, with a free spin and the program's search for lower electronic states, in r²SCAN, r²SCAN+rVV10 and PBEsol at 570 eV, and in HSE06 and DD-PBE0 at 510 eV. (The cutoffs are smooth, and the program's warnings quote their upper ends, 10% higher.) Another method may prefer another site, spin or path than r²SCAN's. DD-PBE0 is PBE0 with 1/ε∞ of exact exchange, here 0.43. A full shell with a wide gap was tested for a magnetic state only in r²SCAN. There is no spin–orbit coupling, and no thermal or zero-point term. A cell's highest filled and lowest empty Kohn–Sham levels are given where they lie at the guest, shifted for its images, which can put them outside the gap.", "cells": "The film is modelled by 5 periodic cells, with no surface, which were chosen from 12 for a low energy and a wide gap. Each was built from chosen groups, with no dangling bond, by Wooten, Winer and Weaire's bond switching on our own rough springs, at a chosen 2.7 g/cm³, so its chemistry is assumed, and a deposited film has more defects. The learned potential PET-MAD-S 1.6 then relaxed each, with or without a brief anneal, and kept whichever of 40 or more local disturbances lowered it, and r²SCAN+rVV10 relaxed it to zero stress. This record uses 2 of them.", "check_against_measurements": "We found no measured energy of solution or charge level to check these against. Ten ions' bonds in silica, two silicate glasses and As₂Se₃ were a mean of 3.7% from those in X-ray absorption, and mostly too long, which missed our mark of 3%. The measured ions have compensating charges nearby, which these lack, and six are in a glass of another composition.", "known_errors": "Cells scatter by a median 0.14 eV, and in 10 trials another seed's first search moved the stablest energy by a mean of 0.15 eV (each about 6% of a typical one), and at worst by 0.65 eV. In cells four times as large, 9 energies at charge +1 moved by a mean of 0.02 eV (about 1%), 16 at +2 by 0.10 eV (2%), and 10 at higher charges by 0.25 eV (5%), and at worst by 0.53 eV. About a tenth of charged sites have a potential that is centred away from the guest, and can be further off. VASP's r²SCAN, at the same structures, differed from 21 energies of solution by a mean of 0.04 eV (1.5%). A search twice as hard found a site over 0.1 eV lower for 16 of 81 charges, and ended that much higher for 3. Real films have rarer and deeper sites, and other defects, than a few small cells do, and their density may differ.", "film_alone": {"atoms_in_a_cell": {"Si": 40, "O": 80}, "density_g_per_cm3": 2.57, "r²SCAN_permittivity_at_Γ_as_a_median_of_three_cells": {"static": 4.32, "optical": 2.33}, "gap_at_Γ_eV": {"r²SCAN": 6.37, "r²SCAN+rVV10": 6.26, "PBEsol": 5.62, "HSE06": 7.54, "DD-PBE0": 10.23}}, "definitions": "An energy of solution is that of moving one atom from its own crystal (fcc Ag, relaxed in each semilocal method on a dense mesh), or from the vacuum, to the lowest site found in a cell. Any electrons go to or from the middle of that method's gap. A real contact sets another Fermi level, and each eV higher adds the charge × 1 eV, so a negative energy needn't mean that the metal dissolves. A charge is the whole cell's, and needn't be the guest's oxidation state. Its images are corrected by Kumagai and Oba's scheme. Charges from −1 to +2 were tried. A learned potential relaxed over 100 starts in a cell, in its voids and its bonds, and at each charge r²SCAN relaxed the lowest few and some others. In cell 1 r²SCAN also started from low sites found there for Au. The guest replaces no atom, so a slow reaction with the film could end lower. A charge has values only if r²SCAN leaves no loose electron, hole or spin in the film in at least half of the cells, though the film's own bonds may take up or give a pair of electrons. A level under 0 or over the gap lies in a band. Two of the film's atoms count as bonded up to 0.33 Å over their covalent radii's sum, unless both are Si, Ge, B or P and they share two or more N, O or C neighbours. A bond is listed as broken or made only if their distance also changes by over 0.5 Å, and a metal's contacts with metals, Si or Ge aren't listed.", "stablest_charge_at_mid-gap": {"r²SCAN": "+1", "r²SCAN+rVV10": "+1", "PBEsol": "+1", "HSE06": "+1", "DD-PBE0": "+1"}, "its_mean_energy_of_solution_eV": {"from_its_crystal": {"r²SCAN": 1.57, "r²SCAN+rVV10": 1.45, "PBEsol": 1.87}, "from_the_free_atom": {"r²SCAN": -1.31, "r²SCAN+rVV10": -1.72, "PBEsol": -1.22, "HSE06": -1.06, "DD-PBE0": -1.47}}, "references'_moments_μB": {"the_free_atom": 1.0}, "mean_charge_levels_over_the_valence_edge_eV": {"r²SCAN": {"+2/+1": -0.54, "+1/−1": 4.38}, "r²SCAN+rVV10": {"+2/+1": -0.53, "+1/−1": 4.37}, "PBEsol": {"+2/+1": -0.59, "+1/−1": 3.85}, "HSE06": {"+2/+1": -0.05, "+1/0": 5.27, "0/−1": 5.36}, "DD-PBE0": {"+2/+1": 1.23, "+1/−1": 7.05}}, "methods_agree_on": {"the_stablest_charge": true, "the_sign_from_its_crystal": true, "the_sign_from_the_free_atom": true}, "by_charge": {"−1": {"mean_from_its_crystal_eV": {"r²SCAN": 3.96, "r²SCAN+rVV10": 3.93, "PBEsol": 3.94}, "mean_from_the_free_atom_eV": {"r²SCAN": 1.09, "r²SCAN+rVV10": 0.76, "PBEsol": 0.86, "HSE06": 2.02, "DD-PBE0": 2.4}, "r²SCAN_lowest_sites": {"cell 1": {"from_its_crystal_eV": 4.24, "charge_correction_in_that_eV": 0.4, "film's_bonds_changed": {"broken": {"Si–O": 1}}, "neighbours_Å": "O 2.22, Si 2.29, O 2.44", "guest's_Bader_charge_e": 0.11, "cell's_moment_μB": 0, "highest_filled_level": {"over_the_film's_valence_edge_eV": 4.03, "share_on_the_guest": 0.4}, "atoms_within_3.6_Å_of_the_guest_xyz": "O -0.68 0.95 -1.89; Si 2.12 -0.62 0.62; O -2.20 0.81 0.64; Si 0.62 0.52 -2.65; O 1.12 2.34 1.29; O 1.16 -1.04 -2.45; O -1.26 -0.16 2.84; Si -2.62 0.04 2.02; O -0.98 3.18 -0.02; O 2.75 0.32 1.89; O 2.31 -2.18 1.09; Si -2.36 2.39 0.23; O -1.27 -3.03 0.72; O 1.91 1.51 -2.45; O 3.40 -0.44 -0.46; O -0.47 -3.05 -1.74; Si 0.53 3.53 0.37"}, "cell 2": {"from_its_crystal_eV": 3.68, "charge_correction_in_that_eV": 0.22, "film's_bonds_changed": {"broken": {"Si–O": 2}, "made": {"Si–O": 2}}, "neighbours_Å": "O 2.20, Si 2.28", "guest's_Bader_charge_e": -0.01, "cell's_moment_μB": 0, "highest_filled_level": {"over_the_film's_valence_edge_eV": 3.17, "share_on_the_guest": 0.46}, "atoms_within_3.6_Å_of_the_guest_xyz": "O -1.73 1.10 -0.79; Si 1.51 -1.36 1.04; O -1.98 1.15 1.72; O 1.30 2.54 0.37; Si -1.54 1.22 -2.39; O 0.58 -2.68 1.51; O 0.83 -1.97 -2.34; O -1.26 -0.31 -2.89; Si -2.86 1.38 0.38; O 2.05 -0.72 2.46; Si 2.51 2.15 -0.67; O 3.02 -1.63 0.35; O -2.10 -2.70 0.69; O 2.13 1.73 -2.18; O 3.37 0.95 -0.08; O -0.27 2.10 -2.83; O -0.21 0.06 3.54"}}}, "0": {"mean_from_its_crystal_eV": {"r²SCAN": 2.79, "r²SCAN+rVV10": 2.72, "PBEsol": 3.05}, "mean_from_the_free_atom_eV": {"r²SCAN": -0.08, "r²SCAN+rVV10": -0.45, "PBEsol": -0.04, "HSE06": 0.44, "DD-PBE0": 0.47}, "r²SCAN_lowest_sites": {"cell 1": {"from_its_crystal_eV": 2.97, "film's_bonds_changed": "none", "neighbours_Å": "O 2.66", "guest's_Bader_charge_e": 0.16, "cell's_moment_μB": 1.0, "guest's_Hirshfeld_moment_μB": 0.54, "highest_filled_level": {"over_the_film's_valence_edge_eV": 4.73, "share_on_the_guest": 0.54}, "atoms_within_3.6_Å_of_the_guest_xyz": "O -2.44 -0.79 0.72; O 0.78 -1.88 1.94; O 1.83 1.34 -1.67; O 2.28 -1.67 -0.17; O 1.48 2.48 0.65; O -1.78 -1.94 -1.69; Si -2.91 -1.28 -0.77; O -1.94 1.21 2.35; Si 2.60 2.06 -0.43; Si 0.67 2.21 -2.43; Si 1.95 -2.62 1.09; O -0.60 1.45 -3.08; O 0.03 3.23 -1.34; Si -3.11 0.35 1.68; Si 0.36 3.56 0.22"}, "cell 2": {"from_its_crystal_eV": 2.61, "film's_bonds_changed": "none", "neighbours_Å": "none (the nearest is O at 3.06)", "guest's_Bader_charge_e": 0.13, "cell's_moment_μB": 1.0, "guest's_Hirshfeld_moment_μB": 0.64, "highest_filled_level": {"over_the_film's_valence_edge_eV": 4.21, "share_on_the_guest": 0.64}, "lowest_empty_level": {"over_the_film's_valence_edge_eV": 5.13, "share_on_the_guest": 0.56}, "atoms_within_3.6_Å_of_the_guest_xyz": "O -1.36 2.22 1.61; O -0.06 -2.68 -1.49; O 0.57 -0.79 2.96; O -3.15 -0.28 -0.10; O 0.65 3.13 0.04; O 2.66 0.67 1.91; O -0.30 -0.70 -3.39; Si 2.19 -0.62 2.77"}}}, "+1": {"mean_from_its_crystal_eV": {"r²SCAN": 1.57, "r²SCAN+rVV10": 1.45, "PBEsol": 1.87}, "mean_from_the_free_atom_eV": {"r²SCAN": -1.31, "r²SCAN+rVV10": -1.72, "PBEsol": -1.22, "HSE06": -1.06, "DD-PBE0": -1.47}, "r²SCAN_lowest_sites": {"cell 1": {"from_its_crystal_eV": 1.59, "charge_correction_in_that_eV": 0.35, "film's_bonds_changed": "none", "neighbours_Å": "O 2.42, O 2.52, O 2.59, O 2.62, O 2.63", "guest's_Bader_charge_e": 0.75, "cell's_moment_μB": 0, "highest_filled_level": {"over_the_film's_valence_edge_eV": -0.33, "share_on_the_guest": 0.69}, "lowest_empty_level": {"over_the_film's_valence_edge_eV": 4.64, "share_on_the_guest": 0.4}, "atoms_within_3.6_Å_of_the_guest_xyz": "O -0.54 1.34 1.93; O -1.66 -1.82 0.52; O -0.20 -0.70 -2.48; O 2.52 0.55 0.49; O 1.30 -2.23 -0.48; O 1.44 1.10 -2.04; O 0.39 -2.31 1.96; Si 2.76 0.79 -1.14; Si -1.22 -2.09 2.06; Si -0.83 2.91 1.48; O -1.87 2.80 0.25; Si 0.61 0.46 -3.31; O -2.66 -1.18 -1.77; Si -3.07 -1.53 -0.26; O -1.60 -0.82 2.97; Si 1.14 -3.23 0.83; Si -1.00 0.62 3.35"}, "cell 2": {"from_its_crystal_eV": 1.54, "charge_correction_in_that_eV": 0.34, "film's_bonds_changed": "none", "neighbours_Å": "O 2.37, O 2.44, O 2.44, O 2.67, O 2.70", "guest's_Bader_charge_e": 0.76, "cell's_moment_μB": 0, "highest_filled_level": {"over_the_film's_valence_edge_eV": -0.3, "share_on_the_guest": 0.71}, "lowest_empty_level": {"over_the_film's_valence_edge_eV": 4.83, "share_on_the_guest": 0.34}, "atoms_within_3.6_Å_of_the_guest_xyz": "O -1.85 -1.16 0.92; O 1.86 0.14 1.56; O 0.32 0.76 -2.29; O -2.49 0.66 -0.70; O -0.47 0.59 2.59; O 0.18 2.86 -0.70; O 0.36 -1.95 -2.21; O 2.91 -0.07 -0.76; Si 1.10 0.80 2.83; Si -0.08 -0.64 -3.09; Si -3.11 -0.68 -0.01; Si 0.81 2.32 -2.11; Si 3.12 -0.57 0.78; Si -1.86 -2.67 1.53"}}}, "+2": {"mean_from_its_crystal_eV": {"r²SCAN": 5.3, "r²SCAN+rVV10": 5.12, "PBEsol": 5.27}, "mean_from_the_free_atom_eV": {"r²SCAN": 2.43, "r²SCAN+rVV10": 1.94, "PBEsol": 2.19, "HSE06": 2.76, "DD-PBE0": 2.41}, "r²SCAN_lowest_sites": {"cell 1": {"from_its_crystal_eV": 5.47, "charge_correction_in_that_eV": 1.4, "film's_bonds_changed": "none", "neighbours_Å": "O 2.13, O 2.19, O 2.50, O 2.52, O 2.55, O 2.56, O 2.61", "guest's_Bader_charge_e": 1.08, "cell's_moment_μB": 1.0, "guest's_Hirshfeld_moment_μB": 0.45, "lowest_empty_level": {"over_the_film's_valence_edge_eV": -1.16, "share_on_the_guest": 0.45}, "atoms_within_3.6_Å_of_the_guest_xyz": "O -1.08 -0.49 -1.77; O 1.47 0.81 1.40; O -1.09 2.25 0.11; O -0.53 -2.46 0.16; O 0.92 1.12 -2.10; O -2.22 0.31 1.24; O 2.48 -0.73 -0.34; Si 2.68 -0.35 1.24; Si -0.16 0.29 -2.97; Si -1.83 1.88 1.52; O -0.65 1.80 2.64; O 1.25 -2.56 -1.74; Si 0.97 1.92 2.60; Si -2.74 -0.89 -1.87; Si -0.06 -3.32 -1.20; O 1.20 3.26 -0.67; Si 1.95 2.39 -1.83; O 2.38 -1.62 2.15"}, "cell 2": {"from_its_crystal_eV": 5.13, "charge_correction_in_that_eV": 1.31, "film's_bonds_changed": {"broken": {"Si–O": 2}, "made": {"Si–O": 2}}, "neighbours_Å": "O 2.12, O 2.35, O 2.38, O 2.40, O 2.54, O 2.69", "guest's_Bader_charge_e": 1.03, "cell's_moment_μB": 1.0, "guest's_Hirshfeld_moment_μB": 0.39, "lowest_empty_level": {"over_the_film's_valence_edge_eV": 0.02, "share_on_the_guest": 0.4}, "atoms_within_3.6_Å_of_the_guest_xyz": "O 1.55 -0.94 -1.10; O 0.64 -1.72 1.46; O -1.86 0.59 1.37; O -0.72 1.28 -1.89; O 1.67 0.54 1.83; O -1.80 -1.09 -1.68; O 1.84 1.55 -1.40; O -0.25 -3.00 -0.71; Si 2.64 0.13 -1.64; Si 1.82 -1.01 2.32; Si -1.84 0.29 -2.56; Si 0.64 2.08 -2.35; Si 0.25 -3.19 0.81; O -1.38 3.07 0.62; Si -1.88 2.18 1.86; Si -1.17 -2.60 -1.98; Si -2.89 -0.60 1.94"}}}}, "run_times": ["the guest's starting places, by geometry alone, 2 runs: 10 to 11 s each on 4 vCPUs (AMD EPYC 9755).", "relaxations with a learned potential, and not DFT, 16 runs (121 atoms): 3 to 24 s each on one shared H100.", "relaxations at each charge, in r²SCAN at the searches' cutoff, in our DFT code, 2 runs (121 atoms): 63 to 67 s each on one H100.", "relaxations at each charge, in r²SCAN at the searches' cutoff, in our DFT code, 4 runs (121 atoms): 32 to 180 s each on 4 vCPUs (AMD EPYC 9755).", "single points in r²SCAN, then r²SCAN+rVV10, then PBEsol, with the search for lower states, in our DFT code, 10 runs (120 to 121 atoms): 51 to 261 s each on 8 vCPUs (AMD EPYC, AMD EPYC 9755).", "single points in HSE06, then DD-PBE0, with the search for lower states, in our DFT code, 2 runs (120 atoms): 13 to 21 s each on one H200.", "relaxations of the film with the guest taken out, in r²SCAN at the searches' cutoff, in our DFT code, 2 runs (120 atoms): 231 to 330 s each on 4 vCPUs (AMD EPYC 9755).", "single points in r²SCAN, with the search for lower states, in our DFT code, 2 runs (120 atoms): 63 to 83 s each on 8 vCPUs (AMD EPYC 9755).", "single points in HSE06, then DD-PBE0, with the search for lower states, in our DFT code, 8 runs (121 atoms): 15 to 35 s each on one H100.", "the free atom in r²SCAN, in our DFT code (1 atoms): 19 s on 8 vCPUs (AMD EPYC).", "the free atom in r²SCAN+rVV10, in our DFT code (1 atoms): 20 s on 8 vCPUs (AMD EPYC).", "the free atom in PBEsol, in our DFT code (1 atoms): 10 s on 8 vCPUs (AMD EPYC).", "the free atom in HSE06, in our DFT code (1 atoms): 25 s on 8 vCPUs (AMD EPYC).", "the free atom in DD-PBE0, in our DFT code (1 atoms): 65 s on 8 vCPUs (AMD EPYC 9755).", "the guest's own crystal, relaxed in r²SCAN, in our DFT code (1 atoms): 9 s on 8 vCPUs (AMD EPYC).", "the guest's own crystal, relaxed in r²SCAN+rVV10, in our DFT code (1 atoms): 10 s on 8 vCPUs (AMD EPYC).", "the guest's own crystal, relaxed in PBEsol, in our DFT code (1 atoms): 7 s on 8 vCPUs (AMD EPYC)."]}